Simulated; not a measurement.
{"series": "A metal's adatom takes a ligand from the terrace and desorbs (the metal and its face: Ru on Ru(0001); the element that it takes: O; the atoms of that element that it already has: 3; its other ligands, which are O atoms: 0)", "what_changes": "the atoms of that element on the cell's terrace", "about": "These values are gathered from the members' own records, and the series may have further members that aren't given here. A pair of members is compared in the methods that have both. The methods disagree on it if two put it in opposite orders, each by more than any stated margin, and it's otherwise too close to tell if one is within that margin. Signs are counted likewise. A percentage is null where the mean size is within the margin. Agreement between methods doesn't show that they're right.", "quantities": [{"quantity": "the barrier to the ligand's uptake, from the lowest earlier minimum, in eV", "methods_and_checks": ["Plane-wave PAW DFT on slabs in the DFT code, with no zero-point terms. A learned potential proposed the structures, r²SCAN+rVV10 converged them, and any other method is a single point on those. This sort of step hasn't been checked against measurements. In a related check of 14 measured bonds of H, O, Cl and I atoms to metals, r²SCAN+rVV10 overbound by a mean 12% (28% in the four with a halogen), where RPBE erred by 5%. RPBE has no dispersion term, so can put a state that dispersion binds, as it does a large adsorbed molecule, far too high. The methods' agreement is therefore also counted without it. Each member's path starts from just one arrangement. So a difference of several tenths of an eV, or as much as a barrier itself, may only reflect the side from which the ligand comes, or a missed path."], "members": [{"member": "1", "note": "Its own record lists a doubt. Its saddle is very loose, or another motion's. It counts from a form of the surface 0.29 eV below the prepared one. One of its adsorbed product's ligands still sits in a hollow of the terrace. The barrier's saddle is that of the approach across the terrace, with the new bond's atoms still 3.5 Å apart. The barrier counts from before a move of 4.1 Å to the path's start, whose own saddle wasn't located. ", "r²SCAN+rVV10": 1.27, "rev-vdW-DF2": 1.14, "RPBE": 1.44}, {"member": "4", "note": "Another ligand's bond also changes on the way, so the path isn't that of this uptake alone. It counts from a form of the surface 0.40 eV below the prepared one."}, {"member": "9", "note": "Its own record lists a doubt. Its saddle is very loose, or another motion's. The barrier's saddle is that of a move before the uptake, with the new bond's atoms still 3.0 Å apart. The new bond forms over another saddle than the barrier's, which r²SCAN+rVV10 puts at +0.75 eV from the surface before the step.", "r²SCAN+rVV10": 0.79, "rev-vdW-DF2": 0.8}]}, {"quantity": "the reaction energy of the ligand's uptake, to the lowest adsorbed product found, in eV", "methods_and_checks": ["Plane-wave PAW DFT on slabs in the DFT code, with no zero-point terms. A learned potential proposed the structures, r²SCAN+rVV10 converged them, and any other method is a single point on those. This sort of step hasn't been checked against measurements. In a related check of 14 measured bonds of H, O, Cl and I atoms to metals, r²SCAN+rVV10 overbound by a mean 12% (28% in the four with a halogen), where RPBE erred by 5%. RPBE has no dispersion term, so can put a state that dispersion binds, as it does a large adsorbed molecule, far too high. The methods' agreement is therefore also counted without it."], "members": [{"member": "1", "note": "Its own record lists a doubt. It counts from a form of the surface 0.29 eV below the prepared one. One of its adsorbed product's ligands still sits in a hollow of the terrace.", "r²SCAN+rVV10": 1.17, "rev-vdW-DF2": 1.14, "RPBE": 1.45}, {"member": "4", "note": "Its own record lists a doubt. It counts from a form of the surface 0.40 eV below the prepared one.", "rev-vdW-DF2": 0.44, "RPBE": 0.48}, {"member": "9", "note": "Its own record lists a doubt.", "r²SCAN+rVV10": 0.53}]}, {"quantity": "the desorption energy of the lowest adsorbed product found, in eV", "methods_and_checks": ["Plane-wave PAW DFT on slabs in the DFT code, with no zero-point terms. A learned potential proposed the structures, r²SCAN+rVV10 converged them, and any other method is a single point on those. This sort of step hasn't been checked against measurements. In a related check of 14 measured bonds of H, O, Cl and I atoms to metals, r²SCAN+rVV10 overbound by a mean 12% (28% in the four with a halogen), where RPBE erred by 5%. RPBE has no dispersion term, so can put a state that dispersion binds, as it does a large adsorbed molecule, far too high. The methods' agreement is therefore also counted without it."], "members": [{"member": "1", "note": "Its own record lists a doubt. One of its adsorbed product's ligands still sits in a hollow of the terrace.", "r²SCAN+rVV10": 5.35, "rev-vdW-DF2": 4.55, "RPBE": 2.5}, {"member": "4", "note": "Its own record lists a doubt.", "r²SCAN+rVV10": 4.99, "rev-vdW-DF2": 4.34, "RPBE": 2.55}, {"member": "9", "note": "Its own record lists a doubt.", "r²SCAN+rVV10": 3.49, "rev-vdW-DF2": 2.84, "RPBE": 1.14}], "agreement": {"margin": 0.03, "all methods but RPBE": {"on_each_member's_sign": {"agree": 3, "disagree": 0}, "on_each_pair's_order": {"agree": 3, "disagree": 0}}, "all methods": {"on_each_member's_sign": {"agree": 3, "disagree": 0}, "on_each_pair's_order": {"agree": 2, "disagree": 1}}, "rev-vdW-DF2 against r²SCAN+rVV10": {"on_each_member's_sign": {"agree": 3, "disagree": 0}, "on_each_pair's_order": {"agree": 3, "disagree": 0}, "mean_difference": -0.7, "mean_absolute_difference_as_percent_of_the_mean_size": 15.2, "mean_absolute_difference_in_changes_between_members_as_percent_of_their_mean_size": 8.1}, "RPBE against r²SCAN+rVV10": {"on_each_member's_sign": {"agree": 3, "disagree": 0}, "on_each_pair's_order": {"agree": 2, "disagree": 1}, "mean_difference": -2.55, "mean_absolute_difference_as_percent_of_the_mean_size": 55.2, "mean_absolute_difference_in_changes_between_members_as_percent_of_their_mean_size": 26.9}}}, {"quantity": "the reaction energy, to the product in the gas, in eV", "methods_and_checks": ["Plane-wave PAW DFT on slabs in the DFT code, with no zero-point terms. A learned potential proposed the structures, r²SCAN+rVV10 converged them, and any other method is a single point on those. This sort of step hasn't been checked against measurements. In a related check of 14 measured bonds of H, O, Cl and I atoms to metals, r²SCAN+rVV10 overbound by a mean 12% (28% in the four with a halogen), where RPBE erred by 5%. RPBE has no dispersion term, so can put a state that dispersion binds, as it does a large adsorbed molecule, far too high. The methods' agreement is therefore also counted without it."], "members": [{"member": "1", "note": "Its own record lists a doubt. It counts from a form of the surface 0.29 eV below the prepared one. One of its adsorbed product's ligands still sits in a hollow of the terrace.", "r²SCAN+rVV10": 6.51, "rev-vdW-DF2": 5.68, "RPBE": 3.95}, {"member": "4", "note": "Its own record lists a doubt. It counts from a form of the surface 0.40 eV below the prepared one.", "r²SCAN+rVV10": 5.55, "rev-vdW-DF2": 4.78, "RPBE": 3.02}, {"member": "9", "note": "Its own record lists a doubt.", "r²SCAN+rVV10": 4.02, "rev-vdW-DF2": 3.39}]}]}